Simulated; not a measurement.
{"subject": "In₂O₃ with Ce on 3.12% of the In sites (9.5×10²⁰ cm⁻³)", "series": ["Dopants on 3.12% of the In sites of In₂O₃ (9.5×10²⁰ cm⁻³)", "Ce on In in In₂O₃"], "host": {"name": "In₂O₃", "space_group": "Ia-3", "conventional_vectors_ang": {"a": [0.0, 0.0, -10.157], "b": [0.0, 10.157, 0.0], "c": [10.157, 0.0, 0.0]}, "about": "Its lattice was relaxed beforehand in our DFT code, with r²SCAN.", "conduction_edge_at": "Γ", "valence_edge_at": "0.19 of the way from Γ to H"}, "cell": {"about": "One neutral dopant in a periodic cell with the undoped lattice, so the dopants form an ordered array, all of them substitutional, with no pairs, clusters or compensating defects. It doesn't show whether so much can be dissolved, or how much of it would be active in a real sample. In particular, one neutral dopant can't form a negative DX centre by taking another's electron.", "formula": "In31O48Ce", "nearest_dopants_apart_ang": 10.2, "vectors_ang": [[10.157, 0.0, 0.0], [0.0, 10.157, 0.0], [0.0, 0.0, 10.157]]}, "structure": {"method": "r²SCAN in VASP 6.6.1 (our patched build), on a k-mesh of 3×3×3, through Γ, with our own optimiser. PBEsol first relaxed 12 starts with no symmetry in a cell of 80 atoms: the dopant on each of the 2 distinct sites, and on the best one or two, with its neighbours moved out or in, with a bond broken in either of two ways, and shaken. r²SCAN then relaxed the lowest few there, each with the symmetry that it nearly had, and the best once more with no symmetry and a bond stretched. A form with less symmetry is taken only if it's lower by about 0.03 eV. In r²SCAN, a dopant whose valence differs from the replaced atom's began with a moment, and unless one is given lost it, or was lower without it. A hybrid's own relaxation, which wasn't run, might trap a carrier that this leaves free.", "site": "In 24d, beside 6 O", "point_group": "2", "keeps_the_site's_symmetry": true, "dopant's_move_ang": 0.03, "bonds_ang": ["O 2.219", "O 2.219", "O 2.298", "O 2.298", "O 2.347", "O 2.347"], "moment_bohr_magnetons": 0.48, "the_replaced_atom's_bonds_ang": ["O 2.135", "O 2.135", "O 2.205", "O 2.205", "O 2.228", "O 2.228"], "atoms_near_the_dopant_ang": ["Ce 0.000 0.000 0.000", "O -1.588 -1.024 -1.164", "O -1.588 1.024 1.164", "O 0.861 -1.373 1.629", "O 0.861 1.373 -1.629", "O 1.279 -1.514 -1.258", "O 1.279 1.513 1.258", "In 2.253 0.019 2.570", "In 2.253 -0.019 -2.570", "In 2.257 -2.569 0.344", "In 2.257 2.569 -0.344", "In -0.330 -2.245 -2.593", "In -0.330 2.245 2.593", "O 3.554 0.962 -1.112", "O 3.554 -0.962 1.112", "In -0.308 -2.896 2.559", "In -2.899 -0.024 -2.574", "In -2.899 0.024 2.574", "In -0.308 2.896 -2.559", "In -2.895 -2.573 -0.342", "In -2.895 2.573 0.342", "O -1.432 -1.328 3.486", "O -1.432 1.328 -3.486", "O 0.884 -0.981 -3.970", "O 0.884 0.981 3.970"], "other_forms": [{"energy_over_it_eV": 0.05, "site": "In 8b, beside 6 O", "point_group": "-3", "keeps_the_site's_symmetry": true, "dopant's_move_ang": 0.0, "bonds_ang": ["O 2.295", "O 2.295", "O 2.295", "O 2.295", "O 2.295", "O 2.295"], "moment_bohr_magnetons": 0.5}], "notes": ["Another site or form lies close, and the other methods might prefer it."]}, "lattice_strain": {"method": "r²SCAN in VASP 6.6.1 (our patched build): the doped cell's stress, less the undoped cell's and corrected for the plane waves' cutoff and the forces left on its atoms, over the host's stiffness. This is the strain that would free the cell, to first order, averaged over the dopant's orientations. It includes the free carriers' own effect. The bands below are at the undoped lattice, and the gap's further change is the undoped host's under this strain, in r²SCAN.", "known_error": "Against measured lattices, for 17 dopants in Si, Ge, diamond, GaAs, GaSb and two oxides, the median error in the strain over the dopants' density was 0.25 Å³, or 9%, with every sign right, which passed our check. In those oxides, Nb's in SrTiO₃ was 1% too large, and Sn's in In₂O₃ 37% too small. It has no layered host. ", "mean_linear_strain_percent": 0.361, "linear_strain_over_the_dopants'_density_ang3": 3.78, "gap's_further_change_eV": -0.061}, "bands": {"method": "Each method is a self-consistent run in VASP 6.6.1 (our patched build) on the structure above, with a Gaussian smearing of 0.08 eV and no spin–orbit coupling. Our own script unfolds its orbitals by projecting them on the host's Bloch states. A doped cell's band edge is where most of the weight of the host's edge state has gone, so the dopant's own states may lie in the gap beyond it. Where the dopant splits degenerate states, an edge or valley is the mean of those that fold onto one k-point of the cell. Changes are from the same cell with no dopant, and an edge's own shift is against the mean potential at the cores of the host's atoms beyond the dopant's neighbours. A share on an atom is that of the weight within all the atoms' spheres. Carriers count as free where over half of their orbital (or 35%, if that gives a whole number of them) lies on the host's few states nearest the edge, or nearly all on its nearest dozen, and the edge itself holds some. Two filled orbitals that share one such state evenly count as one. The plane waves reach 430 eV, with the PAW files Ce_GW, In_d_GW and O_GW. The undoped host's Fermi surface for that many carriers comes from fine k-meshes of its primitive cell, in the same method, at 0 K, and gives the rigid bands' values. The unfolded band's shift and slope at one pair of k-points then give the values with the dopant, and those with the same carriers in a uniform background in its place. Those points lie away from the array's Bragg planes, on HSE06's surface for the nearest of 0.5, 1, 2 or 3 carriers in the cell. An ordered array also slows an orbital just by mixing in the host's states that it folds nearby, as a random alloy wouldn't. So the slope is divided by that which the same mixture of up to 14 of the nearest would have in the rigid bands. The Fermi level and the edges keep the array's repulsion between those states, except among nearly level ones, whose mean is taken. The optical mass is ne²/ε₀ωp², with ωp unscreened, so a measured plasma edge lies lower by about √ε∞. It has no enhancement by phonons. None of these functionals has the carriers' dynamical screening, which narrows a real doped crystal's gap, and only the hybrid has part of their exchange. The absorption edge is the lowest vertical transition that the carriers don't block, whether or not it's allowed, with no excitons or band tails. The band that holds no carriers is taken to shift as its edge does. The array folds host states near the conduction edge onto each other, and the dopant's self-consistent potential mixes them. The scattering potential is the root-mean-square matrix element between those that first become nearly level, about 1.21 eV from the edge and 0.62 Å⁻¹ apart, times the cell's volume. Where a second band is nearly level at the same wavevector, the mean includes the element with it too, which may be zero by symmetry. In the Born approximation the rate of scattering between them goes as its square. It isn't a mobility, and says nothing of scattering between other states. It's left out where the dopant mixes them strongly with further levels. Levels are from the doped cell's valence edge, and their ranges are over the k-points that were run. The dopant's own are the states with over a quarter of their weight on it, within the energies that were looked at.", "known_error": "The masses missed our check against measured plasma energies: for 10 pairs of host and dopant, HSE06's median error was 32%, and the meta-GGAs' 19 to 34%. In HSE06, Mo in In₂O₃ got no mass, and counts as a miss. P in Ge was within 1%, Sn in In₂O₃ about 10% too light, C in GaAs 45% too heavy, and Nb in SrTiO₃ 65% too light. Two labs' masses for Al in ZnO themselves differ by a factor of 1.8. The rise of the absorption edge, or of the Fermi level over the valence edge, missed our check: for 10 donors in oxides and GaN, HSE06's was always above the measured one, by a median of 0.24 eV, or 82%, and the meta-GGAs' by 0.23 to 0.29 eV. It had the right order in 39 of the 41 pairs of one lab's samples that differ by over 0.05 eV. The gap's narrowing by carriers missed our check: for Si in β-Ga₂O₃ and Zn in GaAs, HSE06 gave only about 12% of that inferred from measurements, and the meta-GGAs about 5%. Which of a dopant's carriers are bound, and its own levels, weren't checked against measurements, and one dopant in a cell can't be a mixture of charge states. Mo on 6.25% of In₂O₃'s In sites has no free electrons here in HSE06, though measured Mo-doped films have 2 to 5×10²⁰ cm⁻³. In our tests on F in ZnO and Al in Si, a cutoff of 620 eV with finer grids moved the meta-GGAs' change of gap, Fermi level and mass by at most 1%. For Al in 54 atoms of Si, a finer k-mesh moved HSE06's by 3%, 1% and under 1%. The array's shape matters. For 147 dopants in two shapes of cell, scaled to one concentration, r²SCAN's change of gap differed by a median of 0.012 eV (28% of it), and for one in ten by over 0.04 eV, or more than its own size. Between two shapes of cell, for 120 donors and acceptors in r²SCAN, the dopant's effect on the Fermi level differed by a median of 0.006 eV (2% of its depth), and for one in ten by over 0.04 eV (9%). Its effect on the mass differed by under 4% of the mass for nine in ten. ", "r²SCAN, a meta-GGA": {"k_mesh": "3×3×3, through Γ", "spin": "It was started with a moment, and the array's moments are all parallel. An edge's level is the two spins' mean.", "outcome": "States that aren't host-like lie at the Fermi level and pin it, so each dopant gives about 0.45 free electrons to the host's conduction band, or 4.3×10²⁰ cm⁻³. That is our estimate of what the band holds once it has one Fermi level with those states, whose own levels are held fixed. The run's coarse k-mesh counts 0.52. It's more sensitive still to the dopant's bonds, which are r²SCAN's in every method. ", "moment_bohr_magnetons": {"in_the_dopant's_sphere": -0.47, "in_its_neighbours'": 0.04}, "undoped_gap_eV": 1.647, "gap_change_eV": 0.14, "conduction_edge": {"shift_eV": 0.098, "weight_kept_percent": 94, "on_the_dopant_percent": 0.5, "minority_spin_over_majority_eV": 0.001}, "valence_edge": {"shift_eV": -0.042, "weight_kept_percent": 96, "on_the_dopant_percent": 0.3, "minority_spin_over_majority_eV": 0.0}, "free_electrons": {"with_the_dopant": {"fermi_level_above_the_conduction_edge_eV": 0.749, "fermi_level_above_the_valence_edge_eV": 2.537, "absorption_edge's_rise_eV": 0.893, "optical_mass_in_electron_masses": 0.375, "unscreened_plasma_energy_eV": 1.26}, "undoped_with_rigid_bands": {"fermi_level_above_the_conduction_edge_eV": 0.798, "absorption_edge's_rise_eV": 0.802, "optical_mass_in_electron_masses": 0.321, "unscreened_plasma_energy_eV": 1.36, "states_at_the_fermi_level_per_eV_cm3": 1e+21}, "rigid_bands'_change_with_spin_orbit_coupling": {"fermi_level's_depth_eV": -0.001, "optical_mass_percent": 0}}, "conduction_band_at_the_level_that_0.5_electrons_for_each_dopant_would_reach": {"slope_over_the_undoped_band's": 0.86, "with_only_the_seven_nearest_put_down_to_the_array": 0.86, "with_the_array's_own_slowing": 0.85, "weight_kept_percent": 74, "on_the_dopant_percent": 15.0, "mostly_in_its_shell": "f", "on_the_replaced_atom_when_undoped_percent": 1.8}, "scattering_potential_for_electrons_eV_ang3": 51.0, "dopant's_own_levels": [{"shell": "f", "lies": "in the conduction band", "spin": "majority", "mean_eV": 2.54, "range_eV": [2.53, 2.54], "filled_percent": 48, "on_the_dopant_percent": 98}, {"shell": "f", "lies": "in the conduction band", "spin": "majority", "mean_eV": 3.61, "range_eV": [3.38, 3.77], "filled_percent": 0, "on_the_dopant_percent": 91}, {"shell": "f", "lies": "in the conduction band", "spin": "minority", "mean_eV": 3.9, "range_eV": [3.64, 4.22], "filled_percent": 0, "on_the_dopant_percent": 86}], "energies_looked_at_eV": [-1.2, 5.3], "notes": ["The mass with the dopant is rough, and may change much with the cell, since the band keeps only 52% of its weight at the sampled k-points."]}, "TASK, a meta-GGA made for band gaps": {"k_mesh": "3×3×3, through Γ", "spin": "It was started with a moment, and the array's moments are all parallel. An edge's level is the two spins' mean.", "outcome": "States that aren't host-like lie at the Fermi level and pin it, so each dopant gives about 0.34 free electrons to the host's conduction band, or 3.2×10²⁰ cm⁻³. That is our estimate of what the band holds once it has one Fermi level with those states, whose own levels are held fixed. The run's coarse k-mesh counts 0.43. It's more sensitive still to the dopant's bonds, which are r²SCAN's in every method. ", "moment_bohr_magnetons": {"in_its_neighbours'": -0.05}, "undoped_gap_eV": 2.672, "gap_change_eV": 0.122, "conduction_edge": {"shift_eV": 0.083, "weight_kept_percent": 95, "on_the_dopant_percent": 0.4, "minority_spin_over_majority_eV": 0.003}, "valence_edge": {"shift_eV": -0.039, "weight_kept_percent": 96, "on_the_dopant_percent": 0.5, "minority_spin_over_majority_eV": 0.0}, "free_electrons": {"with_the_dopant": {"fermi_level_above_the_conduction_edge_eV": 0.581, "fermi_level_above_the_valence_edge_eV": 3.376, "absorption_edge's_rise_eV": 0.706, "optical_mass_in_electron_masses": 0.339, "unscreened_plasma_energy_eV": 1.15}, "undoped_with_rigid_bands": {"fermi_level_above_the_conduction_edge_eV": 0.607, "absorption_edge's_rise_eV": 0.611, "optical_mass_in_electron_masses": 0.324, "unscreened_plasma_energy_eV": 1.17, "states_at_the_fermi_level_per_eV_cm3": 9.2e+20}}, "conduction_band_at_the_level_that_0.5_electrons_for_each_dopant_would_reach": {"slope_over_the_undoped_band's": 0.96, "with_only_the_seven_nearest_put_down_to_the_array": 0.95, "with_the_array's_own_slowing": 0.94, "weight_kept_percent": 89, "on_the_dopant_percent": 4.4, "mostly_in_its_shell": "f", "on_the_replaced_atom_when_undoped_percent": 1.8}, "scattering_potential_for_electrons_eV_ang3": 64.0, "dopant's_own_levels": [{"shell": "f", "lies": "in the conduction band", "spin": "majority", "mean_eV": 3.37, "range_eV": [3.32, 3.38], "filled_percent": 57, "on_the_dopant_percent": 96}, {"shell": "f", "lies": "in the conduction band", "spin": "majority", "mean_eV": 4.33, "range_eV": [4.17, 4.58], "filled_percent": 0, "on_the_dopant_percent": 93}, {"shell": "f", "lies": "in the conduction band", "spin": "minority", "mean_eV": 4.81, "range_eV": [4.63, 5.14], "filled_percent": 0, "on_the_dopant_percent": 88}], "energies_looked_at_eV": [-1.2, 6.3]}, "LAK, a meta-GGA made for gaps and bonding": {"k_mesh": "3×3×3, through Γ", "spin": "It was started with a moment, and the array's moments are all parallel. An edge's level is the two spins' mean.", "outcome": "States that aren't host-like lie at the Fermi level and pin it, so each dopant gives about 0.35 free electrons to the host's conduction band, or 3.3×10²⁰ cm⁻³. That is our estimate of what the band holds once it has one Fermi level with those states, whose own levels are held fixed. The run's coarse k-mesh counts 0.45. It's more sensitive still to the dopant's bonds, which are r²SCAN's in every method. ", "moment_bohr_magnetons": {"cell": 0.55, "in_the_dopant's_sphere": 0.61, "in_its_neighbours'": -0.05}, "undoped_gap_eV": 1.913, "gap_change_eV": 0.144, "conduction_edge": {"shift_eV": 0.104, "weight_kept_percent": 95, "on_the_dopant_percent": 0.4, "minority_spin_over_majority_eV": 0.001}, "valence_edge": {"shift_eV": -0.039, "weight_kept_percent": 96, "on_the_dopant_percent": 0.4, "minority_spin_over_majority_eV": 0.0}, "free_electrons": {"with_the_dopant": {"fermi_level_above_the_conduction_edge_eV": 0.635, "fermi_level_above_the_valence_edge_eV": 2.692, "absorption_edge's_rise_eV": 0.78, "optical_mass_in_electron_masses": 0.327, "unscreened_plasma_energy_eV": 1.19}, "undoped_with_rigid_bands": {"fermi_level_above_the_conduction_edge_eV": 0.668, "absorption_edge's_rise_eV": 0.669, "optical_mass_in_electron_masses": 0.312, "unscreened_plasma_energy_eV": 1.21, "states_at_the_fermi_level_per_eV_cm3": 8.9e+20}}, "conduction_band_at_the_level_that_0.5_electrons_for_each_dopant_would_reach": {"slope_over_the_undoped_band's": 0.96, "with_only_the_seven_nearest_put_down_to_the_array": 0.95, "with_the_array's_own_slowing": 0.94, "weight_kept_percent": 89, "on_the_dopant_percent": 4.2, "mostly_in_its_shell": "f", "on_the_replaced_atom_when_undoped_percent": 1.8}, "scattering_potential_for_electrons_eV_ang3": 51.0, "dopant's_own_levels": [{"shell": "f", "lies": "in the conduction band", "spin": "majority", "mean_eV": 2.69, "range_eV": [2.68, 2.7], "filled_percent": 55, "on_the_dopant_percent": 97}, {"shell": "f", "lies": "in the conduction band", "spin": "majority", "mean_eV": 4.15, "range_eV": [3.72, 4.55], "filled_percent": 0, "on_the_dopant_percent": 86}, {"shell": "f", "lies": "in the conduction band", "spin": "minority", "mean_eV": 4.51, "range_eV": [4.06, 4.73], "filled_percent": 0, "on_the_dopant_percent": 88}], "energies_looked_at_eV": [-1.1, 5.6]}, "no_result": {"HSE06": "One of its runs crashed, or ran out of time or memory."}}, "run_times": ["PBEsol relaxation of a doped cell in VASP, 13 runs (80 atoms): 310 to 5,188 s each on 16 vCPUs (AMD EPYC, Intel Xeon).", "r²SCAN relaxation of a doped cell in VASP, 9 runs (80 atoms): 3,149 to 23,980 s each on 32 vCPUs (AMD EPYC, Intel Xeon).", "r²SCAN bands of the doped cell in VASP (80 atoms): 4,763 s on 32 vCPUs (AMD EPYC).", "r²SCAN bands of the undoped cell in VASP (80 atoms): 1,031 s on 32 vCPUs (AMD EPYC).", "TASK bands of the doped cell in VASP (80 atoms): 6,574 s on 32 vCPUs (Intel Xeon).", "TASK bands of the undoped cell in VASP (80 atoms): 1,019 s on 32 vCPUs (AMD EPYC).", "LAK bands of the doped cell in VASP (80 atoms): 5,332 s on 32 vCPUs (AMD EPYC).", "LAK bands of the undoped cell in VASP (80 atoms): 775 s on 32 vCPUs (AMD EPYC).", "the doped cell's bands in VASP, with no result as it passed its time limit: 43,204 s on 32 vCPUs (Intel Xeon).", "r²SCAN stress of the doped cell in VASP (80 atoms): 32,058 s on 32 vCPUs (AMD EPYC).", "r²SCAN stress of the undoped cell in VASP (80 atoms): 1,470 s on 16 vCPUs (AMD EPYC)."]}